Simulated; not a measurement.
{"formula": "CaCuP", "space_group": "P6_3/mmc", "property": "point defect", "of": {"defect": "interstitial Cu"}, "method": {"name": "HSE06 supercell at one k-point, with the atoms held where r²SCAN left them after a search in PBEsol, and corrected for its size", "program": "VASP 6.6.1, with our DFT code for the band gap and the permittivities, our DFT code for the step to the valence-band top, and pydefect 0.10.1 for the correction", "known_error": "This sort of defect wasn't checked systematically, but donors' levels deeper than 0.1 eV were 0.3 eV from measured ones on average, and anion vacancies' 0.5 eV; those tests had no host whose gap r²SCAN closes. Any check of this hybrid's levels against measurement, here or in the notes, used r²SCAN's step from the supercell's highest filled level to the valence-band top. None was repeated with the hybrid's own step, which is used here. That step is calculated in our DFT code, and is taken to be the same in VASP."}, "notes": ["Charges from +3 to −1 were calculated, in a supercell of 48 atoms whose images lie 10.5 Å apart. There, at one mean-value k-point, away from Γ, VASP relaxed nine defect structures with PBEsol, and then, with r²SCAN, the best at each charge that the defect held. A relaxation stops, often at its first step in the second functional, once it is predicted to gain under 4 meV more in the first or 8 meV in the second, and that gain is counted. One that runs out of steps may have up to 50 meV left. The size correction (after Kumagai and Oba) uses a static permittivity of 16.1 to 19.3 by axis, from our DFT code's perturbation theory with r²SCAN. That functional gives this crystal next to no gap, so the permittivity is a rough one, from a coarse k-mesh that avoids the points of high symmetry, and with the response to a field in HSE06.", "Where Cu has a partly filled d or f shell, its levels are less sure, since its structures and spins are r²SCAN's, and a hybrid too can misplace such a shell.", "Each charge's spin was chosen in PBEsol, at a k-point that splits degenerate levels, so a higher one may be the true one. Only its likeliest places were calculated, so a lower one may have been missed. Only the nearest neighbours are listed, so longer bonds may be left out."], "caution": "Some of these results are doubtful; see the notes after them.", "values": {"host_band_gap_eV": 0.41, "stable_charges": [1, 0], "transition_levels": [{"charges": "+1/0", "above_valence_band_eV": null, "below_conduction_band_eV": null}]}, "structure": {"cell": {"a": 4.01, "c": 7.895}, "sites": [["Ca", "2a", 0, 0, 0], ["Cu", "2c", "1/3", "2/3", 0.25], ["P", "2d", "1/3", "2/3", 0.75]], "relaxed_in": "r²SCAN", "starting_structure": "a calculated one from the Materials Project"}, "ground_state": {"method": "r²SCAN", "program": "our DFT code", "energy_above_hull_meV_per_atom": 0, "magnetic_order": "none"}, "notes_on_the_results": {"notes": ["VASP then ran HSE06 on two of the defect's structures and on the perfect cell, with the atoms held. Those are the states that were stable in r²SCAN or might become so, and the hybrid hasn't tested any other charge. The valence-band top is the perfect cell's highest level, moved by HSE06's own step from its k-point to the true top, and the gap of 0.4 eV is HSE06's by our DFT code. The step from the perfect cell's highest filled level to the valence-band top is 0.69 eV, by two HSE06 runs in our DFT code on r²SCAN's structures: the perfect supercell at its one k-point, and the crystal's own cell on a k-mesh. Having only one k-point shifts that level, usually downwards through the exact exchange, and counting the step from it cancels that error.", "A carrier is widely spread in the hybrid. In so small a cell its exchange with itself and the size correction then make its level too deep, so that isn't settled.", "As the Fermi level rises through the gap, the defect's charge goes from +1 to 0. (+1/0) isn't settled, and came out 0.17 eV above the valence-band top and 0.25 eV below the conduction-band bottom. No negative state was found to be stable in the gap.", "Counting from the valence-band top, the study from r²SCAN's energies, in the same gap, has (+1/0) shallow, about 0.035 eV from the conduction-band bottom by a hydrogen-like model.", "At a charge of +1, it has 2 P at 2.19 to 2.38 Å, 2 Cu at 2.30 to 2.50 Å and 2 Ca at 2.51 Å. At a charge of 0, with one unpaired electron, it has 2 P at 2.20 to 2.41 Å, 2 Cu at 2.30 to 2.49 Å and 2 Ca at 2.51 Å.", "At a charge of 0 a carrier has a wide orbital, which in so small a cell gains up to 0.15 eV too much by exchange with itself, so it may be bound that much less.", "The remaining notes are on the crystal's structure and ground state.", "The ground state's bands, in r²SCAN, touch or overlap only slightly, and that functional can close a real gap."]}, "run_times": {"this_property": ["Our DFT code, r²SCAN single point (6 atoms, 108 k-points): 5 s on 4 vCPUs (AMD EPYC).", "Our DFT code, HSE06 single point with band energies (6 atoms, 196 k-points, bands at 2 k-points): 32 s on 16 vCPUs (AMD EPYC).", "Our DFT code, r²SCAN single point with band energies (6 atoms, 196 k-points, bands at 4 k-points): 7 s on 4 vCPUs (AMD EPYC).", "Our DFT code, r²SCAN DFPT permittivity and Born charges with their ground state (6 atoms, 108 k-points): 2.4 min on 4 vCPUs (AMD EPYC).", "Our DFT code, HSE06 DFPT permittivity and Born charges with their ground state (6 atoms, 108 k-points): 12 min on 16 vCPUs (AMD EPYC).", "Our DFT code, r²SCAN DFPT Γ-point phonons with their ground state (6 atoms, 108 k-points): 7.9 min on 4 vCPUs (AMD EPYC).", "pydefect, finite-size charge corrections, 10 runs: 2 to 4 s each on 4 vCPUs (AMD EPYC), summing to 26 s.", "Our DFT code, HSE06 single point of the perfect supercell for the step to the valence-band top (48 atoms, 1 k-point): 58 s on 16 vCPUs (Intel Xeon).", "Our DFT code, HSE06 single point with band edges for the step to the valence-band top (6 atoms, 196 k-points): 51 s on 16 vCPUs (Intel Xeon).", "Its runs, timed or not, include those on the perfect crystal, and the semilocal search for the defect's structures."]}}